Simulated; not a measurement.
{"formula": "Mg2Pd5Sb2", "space_group": "P4/mmm", "property": "electric field gradients and quadrupole couplings", "method": {"name": "r²SCAN", "program": "our DFT code", "known_error": "In our tests on 74 crystals, 83 quadrupole couplings of various elements lay typically 10% from the measured ones, and within 25% four times in five, though small ones can be far off."}, "notes": ["The gradients are for atoms at rest. Vzz is the tensor's principal value of largest size. A coupling is the size of eQVzz/h, for the isotope's tabulated quadrupole moment Q (Stone, IAEA, INDC(NDS)-0833, 2021). A site's number counts its element's sites in the structure's order.", "Spin–orbit coupling is left out, which can move the gradients at and beside Sb. In our tests it moved some heavy elements' by next to nothing, and Bi's in Bi₂Se₃ by over half."], "caution": "Some of these results are doubtful; see the notes after them.", "values": {"sites": {"Mg1": {"Vzz_1e21_V_per_m2": 0.17, "asymmetry": 0.0, "isotope": "25Mg", "quadrupole_coupling_size_MHz": 0.823, "highest_NQR_line_MHz": 0.247}, "Mg2": {"Vzz_1e21_V_per_m2": 0.08, "asymmetry": 0.0, "isotope": "25Mg", "quadrupole_coupling_size_MHz": 0.375, "highest_NQR_line_MHz": 0.113}, "Pd1": {"Vzz_1e21_V_per_m2": 1.19, "asymmetry": 0.0, "isotope": "105Pd", "quadrupole_coupling_size_MHz": 19.0, "highest_NQR_line_MHz": 5.69}, "Pd2": {"Vzz_1e21_V_per_m2": 1.58, "asymmetry": 0.77, "isotope": "105Pd", "quadrupole_coupling_size_MHz": 25.3, "highest_NQR_line_MHz": 6.95}, "Sb": {"Vzz_1e21_V_per_m2": 13.8, "asymmetry": 0.0, "Vzz_axis": "along c (towards a neighbouring Sb)", "isotope": "121Sb", "quadrupole_coupling_size_MHz": 181, "highest_NQR_line_MHz": 54.3}}}, "structure": {"cell": {"a": 4.228, "c": 9.377}, "sites": [["Mg", "1a", 0, 0, 0], ["Mg", "1b", 0, 0, 0.5], ["Pd", "1c", 0.5, 0.5, 0], ["Pd", "4i", 0, 0.5, 0.1923], ["Sb", "2h", 0.5, 0.5, 0.3522]], "relaxed_in": "r²SCAN", "starting_structure": "a guess, made by putting other elements into a known structure and scaling its cell"}, "ground_state": {"method": "r²SCAN", "program": "our DFT code", "energy_above_hull_meV_per_atom": 228, "magnetic_order": "none"}, "notes_on_the_results": {"notes": ["By Löwdin's projections, Sb's p orbital along the axis of Vzz holds 1.04 electrons, and the two across it 1.35 each on average. These counts move charge from anions to cations, so they compare only between sites with like neighbours, and to about 0.03 electron. In our tests such counts followed large changes of a gradient, but not always those of about 10%.", "The gradient at Pd1 and Pd2 is what is left of large parts that cancel. In our repeats of gradients over 0.3 × 10²¹ V/m² that passed our other checks, our DFT code's and VASP's sizes differed by over a quarter at 3 of 36 sites of Pd and 12 of 55 of Pt.", "At Mg1, Mg2, Pd1 and Pd2, a coarser mesh of k-points may change the gradient by up to a quarter, or by 0.04 × 10²¹ V/m² where it is small."]}, "run_times": {"this_property": ["Our DFT code, r²SCAN single point with electric field gradients (9 atoms, 2,352 k-points): 29 s on 16 vCPUs (Intel Xeon).", "Our DFT code, r²SCAN single point with electric field gradients (9 atoms, 1,152 k-points): 22 s on 4 vCPUs (AMD EPYC).", "Our DFT code, r²SCAN single point (9 atoms, 576 k-points): 16 s on 4 vCPUs (AMD EPYC).", "Together these used 10 vCPU-minutes."]}}